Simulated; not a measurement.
{"formula": "Li4DyY3S8", "space_group": "R-3m", "property": "effective masses", "method": {"name": "r²SCAN without spin–orbit coupling or phonons, as the bare bands' conductivity masses, averaged over each edge's carriers at 300 K", "program": "Our DFT code and BoltzTraP2 26.3.1", "known_error": "We have no test with 4f electrons in the core, and in our tests against HSE06 with spin–orbit coupling, r²SCAN's mean masses were 8% off for the electrons of 12 semiconductors and 13% off for the holes of nine, which were mostly too light."}, "notes": ["A carrier's mass is the harmonic mean over directions.", "The distance to the next band is the least at one k-point, among the states within 0.1 eV of the edge.", "Real 4f levels, which are left out, can lie within the gap, and then take the place of a band edge.", "The calculated cell is nearly 4 copies of a smaller one. That folds the bands, so the next band can be the same one, brought from another wavevector.", "The remaining notes are on the crystal's structure and ground state.", "Dy is calculated as trivalent, with its 4f electrons held in the core, so their moment and levels are left out. Its PAW file is pslibrary's, regenerated with an added f projector that was set by agreement with VASP.", "The gap in r²SCAN is usually too narrow, but the 4f levels that are left out, above all Pr's and Tb's, can really lie inside a wide gap, and make the real one narrower still."], "structure": {"cell": {"a": 7.815, "c": 18.521}, "sites": [["Li", "3a", 0, 0, 0], ["Li", "9e", 0.5, 0, 0], ["Dy", "3b", 0, 0, 0.5], ["Y", "9d", 0.5, 0, 0.5], ["S", "6c", 0, 0, 0.2499], ["S", "18h", 0.1665, 0.8335, 0.5832]], "relaxed_in": "r²SCAN", "starting_structure": "a calculated one from the Alexandria database"}, "values": {"electron_mass_mₑ": 0.51, "electron_masses_by_direction_mₑ": {"in the ab plane": 0.47, "along c": 0.58}, "electron_density_of_states_mass_mₑ": 1.1, "effective_density_of_conduction_states_at_300_K_per_cm3": 2.9e+19, "distance_to_the_next_conduction_band_eV": 0.0, "hole_mass_mₑ": 0.97, "hole_masses_by_direction_mₑ": {"in the ab plane": 2.3, "along c": 0.45}, "hole_density_of_states_mass_mₑ": 2.7, "effective_density_of_valence_states_at_300_K_per_cm3": 1.1e+20, "distance_to_the_next_valence_band_eV": 0.07}, "ground_state": {"method": "r²SCAN", "program": "our DFT code", "energy_above_hull_meV_per_atom": 0, "magnetic_order_without_4f_moments": "none"}, "run_times": {"this_property": ["Our DFT code, r²SCAN single point with band energies, 2 runs (16 atoms, 3×3×3 k-mesh): 12 s (bands at 1 k-point) and 20 s (bands at 28 k-points) on 4 vCPUs (Intel Xeon).", "Our DFT code, r²SCAN single point with band energies, 5 runs (16 atoms, 3×3×3 k-mesh): from 13 s (bands at 166 k-points) to 21 s (bands at 134 k-points) on 16 vCPUs, summing to 80 s.", "BoltzTraP2, band interpolation and Boltzmann transport (16 atoms, 6 bands, 558 irreducible k-points): 15 s on 4 vCPUs (Intel Xeon).", "Together these used 24 vCPU-minutes."]}}